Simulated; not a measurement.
{"formula": "Bi2GeTe4", "space_group": "R-3m", "property": "core-level binding energy in X-ray photoemission", "of": {"line": "Te 3d5/2"}, "method": {"name": "HSE06 without the valence electrons' spin–orbit coupling, with a core electron taken out of one atom in a supercell of 63 atoms, and the valence electrons relaxed (ΔSCF)", "program": "dft", "known_error": "In our tests without moments, this calculation in HSE06 put 15 measured lines of elements past Ti too low by 0.4 to 2.8 eV, so only differences between one element's crystals should be set against measurements."}, "notes": ["The hole leaves the supercell charged. The DFT code adds 0.05 eV for its periodic images, with the electrons' permittivity of 22.0 to 33.1 that it gives in r²SCAN.", "Counted from the valence band's top, an energy tells as much of that top as of the atom's charge, and a spectrum that is counted from the Fermi level would lie higher.", "If the valence band's top is mainly of the p states of Te, spin–orbit coupling would raise it, and the energy with it, by tenths of an eV.", "The sites of Te are numbered as the structure lists them, and a value without a site is the mean over its atoms.", "The energies are the calculation's own, with no measured line to set their scale. In the supercell, the DFT code's search for a lower state of the electrons was off. Satellites, vibrations and surfaces are left out.", "The remaining notes are on the crystal's structure and ground state.", "Without spin–orbit coupling, the gap in r²SCAN+rVV10 of a compound of Pb, Bi or Po can be far wider than the real one, as it is in PbTe and Bi₂Te₃.", "With spin–orbit coupling a gap in r²SCAN+rVV10 is usually too narrow, so it needn't be nearer the real one than the gap without."], "values": {"binding_energy_from_the_valence_band_top_eV": 569.02, "binding_energy_from_the_valence_band_top_by_site_eV": {"Te1": 569.05, "Te2": 569.0}, "counted_from": "the valence band's top"}, "structure": {"cell": {"a": 4.335, "c": 41.922}, "sites": [["Bi", "6c", 0, 0, 0.4225], ["Ge", "3a", 0, 0, 0], ["Te", "6c", 0, 0, 0.1308], ["Te", "6c", 0, 0, 0.294]], "relaxed_in": "r²SCAN+rVV10", "starting_structure": "a calculated one from the Materials Project"}, "ground_state": {"method": "r²SCAN+rVV10", "program": "dft", "energy_above_hull_meV_per_atom": 22, "magnetic_order": "none"}, "notes_on_the_results": {"notes": ["The same calculation in plain r²SCAN gives a mean of 571.85 eV. Part of that difference is the core's own, and alike in all of the element's crystals."]}, "run_times": {"this_property": ["HSE06 single point (7 atoms, 54 k-points): 23 s on 16 vCPUs (AMD EPYC).", "r²SCAN DFPT permittivity and Born charges with their ground state (7 atoms, 128 k-points, 1,024-point k-mesh for the density and further k-points of its own for the field's response): 77 s on 16 vCPUs (AMD EPYC).", "pydefect, image-charge correction: 2 s on 4 vCPUs (Intel Xeon).", "HSE06 ΔSCF core-level binding energy from a ground state and a spin-polarised core-hole run, 2 runs (63 atoms, 6 k-points): 97 min to 1.7 h each on 32 vCPUs (Intel Xeon).", "r²SCAN+rVV10 single point (7 atoms, 54 k-points): 10 s on 4 vCPUs (AMD EPYC).", "r²SCAN single point (7 atoms, 54 k-points): 8 s on 4 vCPUs (AMD EPYC).", "r²SCAN ΔSCF core-level binding energy from a ground state and a spin-polarised core-hole run, 2 runs (63 atoms, 6 k-points): 3.8 to 4.5 min each on 16 vCPUs (AMD EPYC).", "Together these used 108 vCPU-hours."]}}